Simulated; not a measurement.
{"series": "on β-Si₃N₄(0001) with 6.0 NH₂ and 6.0 NH per nm²: first WCl₅ binds at N–H and loses Cl as HCl; and in this step HY replaces the grafted group's Cl with Y, releasing HCl", "what_changes": "the molecule HY", "about": "These values are gathered from the members' own records, and the series may have further members that aren't given here. A pair of members is compared in the methods that have both. The methods disagree on it if two put it in opposite orders, each by more than any stated margin, and it's otherwise too close to tell if one is within that margin. Signs are counted likewise. A percentage is null where the mean size is within the margin. Agreement between methods doesn't show that they're right.", "quantities": [{"quantity": "the barrier from the lowest earlier minimum on the surface to the saddle, in eV", "methods_and_checks": ["Plane-wave PAW DFT on slabs in the DFT code, with no zero-point terms. A learned potential proposed the structures, r²SCAN+rVV10 converged them, and any other method is a single point on those. This sort of step missed our check against measurements. Against 4 measured apparent activation energies, of silanes with silica's OH and of water with Al–CH₃, with zero-point terms added, r²SCAN+rVV10 was off by 0.27 eV on average (31% of their mean size), and too low in 2. On the same structures the error was 0.26 eV (30%) in HSE06-D3(BJ), 0.28 eV (33%) in rev-vdW-DF2, 0.48 eV (56%) in RPBE. Of 5 differences over 0.3 eV between those cases, r²SCAN+rVV10 had the right sign in 3, and was off by 0.45 eV (55%) on average. One reference was measured in supercritical CO₂, and one is our slope through two measured rates. No barrier of a metal precursor, or on a nitride, was checked. As a rough test of energies, one molecule's ligand exchanges in r²SCAN+rVV10 released this share of a whole cycle's measured heat, which includes the film's condensation: 72% for Al₂O₃. RPBE has no dispersion term, so can put a state that dispersion binds, as it does a large adsorbed molecule, far too high. The methods' agreement is therefore also counted without it."], "members": [{"member": "NH₃", "r²SCAN+rVV10": 1.17, "HSE06-D3(BJ)": 1.15, "rev-vdW-DF2": 1.09, "RPBE": 1.02, "ωB97M-V": 1.34}, {"member": "N₂H₄", "note": "Its own record lists a doubt.", "r²SCAN+rVV10": 1.23, "HSE06-D3(BJ)": 1.22, "rev-vdW-DF2": 1.14, "RPBE": 1.21, "ωB97M-V": 1.26}], "agreement": {"margin": 0.03, "all methods but RPBE": {"on_each_member's_sign": {"agree": 2, "disagree": 0}, "on_each_pair's_order": {"agree": 0, "disagree": 1}}, "all methods": {"on_each_member's_sign": {"agree": 2, "disagree": 0}, "on_each_pair's_order": {"agree": 0, "disagree": 1}}, "HSE06-D3(BJ) against r²SCAN+rVV10": {"on_each_member's_sign": {"agree": 2, "disagree": 0}, "on_each_pair's_order": {"agree": 1, "disagree": 0}, "mean_difference": -0.015, "mean_absolute_difference_as_percent_of_the_mean_size": 1.3, "mean_absolute_difference_in_changes_between_members_as_percent_of_their_mean_size": 16.7}, "rev-vdW-DF2 against r²SCAN+rVV10": {"on_each_member's_sign": {"agree": 2, "disagree": 0}, "on_each_pair's_order": {"agree": 1, "disagree": 0}, "mean_difference": -0.085, "mean_absolute_difference_as_percent_of_the_mean_size": 7.1, "mean_absolute_difference_in_changes_between_members_as_percent_of_their_mean_size": 16.7}, "ωB97M-V against r²SCAN+rVV10": {"on_each_member's_sign": {"agree": 2, "disagree": 0}, "on_each_pair's_order": {"agree": 0, "disagree": 1}, "mean_difference": 0.1, "mean_absolute_difference_as_percent_of_the_mean_size": 8.3, "mean_absolute_difference_in_changes_between_members_as_percent_of_their_mean_size": 233.3}, "RPBE against r²SCAN+rVV10": {"on_each_member's_sign": {"agree": 2, "disagree": 0}, "on_each_pair's_order": {"agree": 1, "disagree": 0}, "mean_difference": -0.085, "mean_absolute_difference_as_percent_of_the_mean_size": 7.1, "mean_absolute_difference_in_changes_between_members_as_percent_of_their_mean_size": 216.7}}}, {"quantity": "the largest rise on the whole way from the reactants to the products, any desorption included, in eV", "methods_and_checks": ["Plane-wave PAW DFT on slabs in the DFT code, with no zero-point terms. A learned potential proposed the structures, r²SCAN+rVV10 converged them, and any other method is a single point on those. This sort of step missed our check against measurements. Against 4 measured apparent activation energies, of silanes with silica's OH and of water with Al–CH₃, with zero-point terms added, r²SCAN+rVV10 was off by 0.27 eV on average (31% of their mean size), and too low in 2. On the same structures the error was 0.26 eV (30%) in HSE06-D3(BJ), 0.28 eV (33%) in rev-vdW-DF2, 0.48 eV (56%) in RPBE. Of 5 differences over 0.3 eV between those cases, r²SCAN+rVV10 had the right sign in 3, and was off by 0.45 eV (55%) on average. One reference was measured in supercritical CO₂, and one is our slope through two measured rates. No barrier of a metal precursor, or on a nitride, was checked. As a rough test of energies, one molecule's ligand exchanges in r²SCAN+rVV10 released this share of a whole cycle's measured heat, which includes the film's condensation: 72% for Al₂O₃. RPBE has no dispersion term, so can put a state that dispersion binds, as it does a large adsorbed molecule, far too high. The methods' agreement is therefore also counted without it."], "members": [{"member": "NH₃", "r²SCAN+rVV10": 1.72, "HSE06-D3(BJ)": 1.68, "rev-vdW-DF2": 1.57, "RPBE": 1.09, "ωB97M-V": 1.74}, {"member": "N₂H₄", "note": "Its own record lists a doubt.", "r²SCAN+rVV10": 1.67, "HSE06-D3(BJ)": 1.66, "rev-vdW-DF2": 1.54, "RPBE": 1.21, "ωB97M-V": 1.65}], "agreement": {"margin": 0.03, "all methods but RPBE": {"on_each_member's_sign": {"agree": 2, "disagree": 0}, "on_each_pair's_order": {"agree": 0, "disagree": 0, "too_close_to_tell": 1}}, "all methods": {"on_each_member's_sign": {"agree": 2, "disagree": 0}, "on_each_pair's_order": {"agree": 0, "disagree": 1}}, "HSE06-D3(BJ) against r²SCAN+rVV10": {"on_each_member's_sign": {"agree": 2, "disagree": 0}, "on_each_pair's_order": {"agree": 0, "disagree": 0, "too_close_to_tell": 1}, "mean_difference": -0.025, "mean_absolute_difference_as_percent_of_the_mean_size": 1.5, "mean_absolute_difference_in_changes_between_members_as_percent_of_their_mean_size": 60.0}, "rev-vdW-DF2 against r²SCAN+rVV10": {"on_each_member's_sign": {"agree": 2, "disagree": 0}, "on_each_pair's_order": {"agree": 0, "disagree": 0, "too_close_to_tell": 1}, "mean_difference": -0.14, "mean_absolute_difference_as_percent_of_the_mean_size": 8.3, "mean_absolute_difference_in_changes_between_members_as_percent_of_their_mean_size": 40.0}, "ωB97M-V against r²SCAN+rVV10": {"on_each_member's_sign": {"agree": 2, "disagree": 0}, "on_each_pair's_order": {"agree": 1, "disagree": 0}, "mean_difference": 0.0, "mean_absolute_difference_as_percent_of_the_mean_size": 1.2, "mean_absolute_difference_in_changes_between_members_as_percent_of_their_mean_size": 80.0}, "RPBE against r²SCAN+rVV10": {"on_each_member's_sign": {"agree": 2, "disagree": 0}, "on_each_pair's_order": {"agree": 0, "disagree": 1}, "mean_difference": -0.545, "mean_absolute_difference_as_percent_of_the_mean_size": 32.2, "mean_absolute_difference_in_changes_between_members_as_percent_of_their_mean_size": 340.0}}}, {"quantity": "the saddle's energy from the gas, in eV", "methods_and_checks": ["Plane-wave PAW DFT on slabs in the DFT code, with no zero-point terms. A learned potential proposed the structures, r²SCAN+rVV10 converged them, and any other method is a single point on those. This sort of step missed our check against measurements. Against 4 measured apparent activation energies, of silanes with silica's OH and of water with Al–CH₃, with zero-point terms added, r²SCAN+rVV10 was off by 0.27 eV on average (31% of their mean size), and too low in 2. On the same structures the error was 0.26 eV (30%) in HSE06-D3(BJ), 0.28 eV (33%) in rev-vdW-DF2, 0.48 eV (56%) in RPBE. Of 5 differences over 0.3 eV between those cases, r²SCAN+rVV10 had the right sign in 3, and was off by 0.45 eV (55%) on average. One reference was measured in supercritical CO₂, and one is our slope through two measured rates. No barrier of a metal precursor, or on a nitride, was checked. As a rough test of energies, one molecule's ligand exchanges in r²SCAN+rVV10 released this share of a whole cycle's measured heat, which includes the film's condensation: 72% for Al₂O₃. RPBE has no dispersion term, so can put a state that dispersion binds, as it does a large adsorbed molecule, far too high. The methods' agreement is therefore also counted without it."], "members": [{"member": "NH₃", "r²SCAN+rVV10": 0.19, "HSE06-D3(BJ)": 0.23, "rev-vdW-DF2": 0.21, "RPBE": 0.6, "ωB97M-V": 0.34}, {"member": "N₂H₄", "note": "Its own record lists a doubt.", "r²SCAN+rVV10": 0.12, "HSE06-D3(BJ)": 0.22, "rev-vdW-DF2": 0.16, "RPBE": 0.78, "ωB97M-V": 0.17}], "agreement": {"margin": 0.03, "all methods but RPBE": {"on_each_member's_sign": {"agree": 2, "disagree": 0}, "on_each_pair's_order": {"agree": 0, "disagree": 0, "too_close_to_tell": 1}}, "all methods": {"on_each_member's_sign": {"agree": 2, "disagree": 0}, "on_each_pair's_order": {"agree": 0, "disagree": 1}}, "HSE06-D3(BJ) against r²SCAN+rVV10": {"on_each_member's_sign": {"agree": 2, "disagree": 0}, "on_each_pair's_order": {"agree": 0, "disagree": 0, "too_close_to_tell": 1}, "mean_difference": 0.07, "mean_absolute_difference_as_percent_of_the_mean_size": 45.2, "mean_absolute_difference_in_changes_between_members_as_percent_of_their_mean_size": 85.7}, "rev-vdW-DF2 against r²SCAN+rVV10": {"on_each_member's_sign": {"agree": 2, "disagree": 0}, "on_each_pair's_order": {"agree": 1, "disagree": 0}, "mean_difference": 0.03, "mean_absolute_difference_as_percent_of_the_mean_size": 19.4, "mean_absolute_difference_in_changes_between_members_as_percent_of_their_mean_size": 28.6}, "ωB97M-V against r²SCAN+rVV10": {"on_each_member's_sign": {"agree": 2, "disagree": 0}, "on_each_pair's_order": {"agree": 1, "disagree": 0}, "mean_difference": 0.1, "mean_absolute_difference_as_percent_of_the_mean_size": 64.5, "mean_absolute_difference_in_changes_between_members_as_percent_of_their_mean_size": 142.9}, "RPBE against r²SCAN+rVV10": {"on_each_member's_sign": {"agree": 2, "disagree": 0}, "on_each_pair's_order": {"agree": 0, "disagree": 1}, "mean_difference": 0.535, "mean_absolute_difference_as_percent_of_the_mean_size": 345.2, "mean_absolute_difference_in_changes_between_members_as_percent_of_their_mean_size": 357.1}}}, {"quantity": "the adsorption energy, in eV", "methods_and_checks": ["Plane-wave PAW DFT on slabs in the DFT code, with no zero-point terms. A learned potential proposed the structures, r²SCAN+rVV10 converged them, and any other method is a single point on those. This sort of step missed our check against measurements. Against 4 measured apparent activation energies, of silanes with silica's OH and of water with Al–CH₃, with zero-point terms added, r²SCAN+rVV10 was off by 0.27 eV on average (31% of their mean size), and too low in 2. On the same structures the error was 0.26 eV (30%) in HSE06-D3(BJ), 0.28 eV (33%) in rev-vdW-DF2, 0.48 eV (56%) in RPBE. Of 5 differences over 0.3 eV between those cases, r²SCAN+rVV10 had the right sign in 3, and was off by 0.45 eV (55%) on average. One reference was measured in supercritical CO₂, and one is our slope through two measured rates. No barrier of a metal precursor, or on a nitride, was checked. As a rough test of energies, one molecule's ligand exchanges in r²SCAN+rVV10 released this share of a whole cycle's measured heat, which includes the film's condensation: 72% for Al₂O₃. RPBE has no dispersion term, so can put a state that dispersion binds, as it does a large adsorbed molecule, far too high. The methods' agreement is therefore also counted without it."], "members": [{"member": "NH₃", "r²SCAN+rVV10": -0.99, "HSE06-D3(BJ)": -0.92, "rev-vdW-DF2": -0.88, "RPBE": -0.42, "ωB97M-V": -1.0}, {"member": "N₂H₄", "note": "Its own record lists a doubt.", "r²SCAN+rVV10": -1.11, "HSE06-D3(BJ)": -1.01, "rev-vdW-DF2": -0.98, "RPBE": -0.43, "ωB97M-V": -1.09}], "agreement": {"margin": 0.03, "all methods but RPBE": {"on_each_member's_sign": {"agree": 2, "disagree": 0}, "on_each_pair's_order": {"agree": 1, "disagree": 0}}, "all methods": {"on_each_member's_sign": {"agree": 2, "disagree": 0}, "on_each_pair's_order": {"agree": 0, "disagree": 0, "too_close_to_tell": 1}}, "HSE06-D3(BJ) against r²SCAN+rVV10": {"on_each_member's_sign": {"agree": 2, "disagree": 0}, "on_each_pair's_order": {"agree": 1, "disagree": 0}, "mean_difference": 0.085, "mean_absolute_difference_as_percent_of_the_mean_size": 8.1, "mean_absolute_difference_in_changes_between_members_as_percent_of_their_mean_size": 25.0}, "rev-vdW-DF2 against r²SCAN+rVV10": {"on_each_member's_sign": {"agree": 2, "disagree": 0}, "on_each_pair's_order": {"agree": 1, "disagree": 0}, "mean_difference": 0.12, "mean_absolute_difference_as_percent_of_the_mean_size": 11.4, "mean_absolute_difference_in_changes_between_members_as_percent_of_their_mean_size": 16.7}, "ωB97M-V against r²SCAN+rVV10": {"on_each_member's_sign": {"agree": 2, "disagree": 0}, "on_each_pair's_order": {"agree": 1, "disagree": 0}, "mean_difference": 0.005, "mean_absolute_difference_as_percent_of_the_mean_size": 1.4, "mean_absolute_difference_in_changes_between_members_as_percent_of_their_mean_size": 25.0}, "RPBE against r²SCAN+rVV10": {"on_each_member's_sign": {"agree": 2, "disagree": 0}, "on_each_pair's_order": {"agree": 0, "disagree": 0, "too_close_to_tell": 1}, "mean_difference": 0.625, "mean_absolute_difference_as_percent_of_the_mean_size": 59.5, "mean_absolute_difference_in_changes_between_members_as_percent_of_their_mean_size": 91.7}}}, {"quantity": "the reaction energy, in eV", "methods_and_checks": ["Plane-wave PAW DFT on slabs in the DFT code, with no zero-point terms. A learned potential proposed the structures, r²SCAN+rVV10 converged them, and any other method is a single point on those. This sort of step missed our check against measurements. Against 4 measured apparent activation energies, of silanes with silica's OH and of water with Al–CH₃, with zero-point terms added, r²SCAN+rVV10 was off by 0.27 eV on average (31% of their mean size), and too low in 2. On the same structures the error was 0.26 eV (30%) in HSE06-D3(BJ), 0.28 eV (33%) in rev-vdW-DF2, 0.48 eV (56%) in RPBE. Of 5 differences over 0.3 eV between those cases, r²SCAN+rVV10 had the right sign in 3, and was off by 0.45 eV (55%) on average. One reference was measured in supercritical CO₂, and one is our slope through two measured rates. No barrier of a metal precursor, or on a nitride, was checked. As a rough test of energies, one molecule's ligand exchanges in r²SCAN+rVV10 released this share of a whole cycle's measured heat, which includes the film's condensation: 72% for Al₂O₃. RPBE has no dispersion term, so can put a state that dispersion binds, as it does a large adsorbed molecule, far too high. The methods' agreement is therefore also counted without it."], "members": [{"member": "NH₃", "r²SCAN+rVV10": 0.59, "HSE06-D3(BJ)": 0.62, "rev-vdW-DF2": 0.55, "RPBE": 0.54, "ωB97M-V": 0.57}, {"member": "N₂H₄", "note": "Its own record lists a doubt.", "r²SCAN+rVV10": 0.35, "HSE06-D3(BJ)": 0.43, "rev-vdW-DF2": 0.31, "RPBE": 0.46, "ωB97M-V": 0.45}], "agreement": {"margin": 0.03, "all methods but RPBE": {"on_each_member's_sign": {"agree": 2, "disagree": 0}, "on_each_pair's_order": {"agree": 1, "disagree": 0}}, "all methods": {"on_each_member's_sign": {"agree": 2, "disagree": 0}, "on_each_pair's_order": {"agree": 1, "disagree": 0}}, "HSE06-D3(BJ) against r²SCAN+rVV10": {"on_each_member's_sign": {"agree": 2, "disagree": 0}, "on_each_pair's_order": {"agree": 1, "disagree": 0}, "mean_difference": 0.055, "mean_absolute_difference_as_percent_of_the_mean_size": 11.7, "mean_absolute_difference_in_changes_between_members_as_percent_of_their_mean_size": 20.8}, "rev-vdW-DF2 against r²SCAN+rVV10": {"on_each_member's_sign": {"agree": 2, "disagree": 0}, "on_each_pair's_order": {"agree": 1, "disagree": 0}, "mean_difference": -0.04, "mean_absolute_difference_as_percent_of_the_mean_size": 8.5, "mean_absolute_difference_in_changes_between_members_as_percent_of_their_mean_size": 0.0}, "ωB97M-V against r²SCAN+rVV10": {"on_each_member's_sign": {"agree": 2, "disagree": 0}, "on_each_pair's_order": {"agree": 1, "disagree": 0}, "mean_difference": 0.04, "mean_absolute_difference_as_percent_of_the_mean_size": 12.8, "mean_absolute_difference_in_changes_between_members_as_percent_of_their_mean_size": 50.0}, "RPBE against r²SCAN+rVV10": {"on_each_member's_sign": {"agree": 2, "disagree": 0}, "on_each_pair's_order": {"agree": 1, "disagree": 0}, "mean_difference": 0.03, "mean_absolute_difference_as_percent_of_the_mean_size": 17.0, "mean_absolute_difference_in_changes_between_members_as_percent_of_their_mean_size": 66.7}}}]}